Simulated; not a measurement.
{"formula": "PSF3", "space_group": "P2_1/c", "property": "orbital make-up of the electronic states", "method": {"name": "r²SCAN+rVV10, with Löwdin's projections of the states", "program": "our DFT code", "known_error": "In our tests on 61 crystals, our DFT code and VASP agreed within 0.05 eV on a centre and 1 point on a share nine times in ten, but another choice of orbitals often changes a share by 10 to 60% of itself, and typically moves a centre by 0.1 eV, or by 0.3 for an early metal's d and 0.7 for a metal's p."}, "notes": ["Our DFT code projects the states on free atoms' orbitals, made orthogonal by Löwdin's method, and our own script averages over energy, so counts and shares are approximate.", "A shell's centre is the mean energy of the middle 80% of its filled states, over all its element's atoms, and its marks are the means around their 10% and 90% points. Its count includes its share of the bonds, so a formally empty shell has one too.", "What a shell has below the lowest energy that is counted, as in the 2s bands of N, O and F, is left out, so its count can be short.", "Energies are from the valence-band top, and states are counted down to −12 eV. A shell may have gaps between its marks, so its centre is a mean and needn't be a level. Weight in a distant band can pull a mark far out, and the centre too.", "The shares of the highest filled and the lowest empty state are means over any states that are degenerate with them. Those within 0.3 eV can differ, since a flatter band nearby can outweigh that state.", "The remaining notes are on the crystal's structure and ground state.", "In a crystal of molecules, the gap in r²SCAN+rVV10 was typically 35 to 45% narrower than by G₀W₀ in our tests."], "caution": "Some of these results are doubtful; see the notes after them.", "structure": {"cell": {"a": 8.243, "b": 5.771, "c": 9.129, "beta": 123.51}, "sites": [["P", "4e", 0.2167, 0.2111, -0.0041], ["S", "4e", 0.32, 0.5825, 0.5864], ["F", "4e", 0.0182, 0.2235, 0.8191], ["F", "4e", 0.1759, 0.1279, 0.607], ["F", "4e", 0.3338, 0.1227, 0.4566]], "relaxed_in": "r²SCAN+rVV10", "starting_structure": "a calculated one from the Alexandria database"}, "values": {"filled_shells": {"P 3p": {"electrons_per_atom": 1.3, "centre_eV": -5.84, "lower_mark_eV": -9.5, "upper_mark_eV": -0.3}, "S 3p": {"electrons_per_atom": 4.4, "centre_eV": -0.96, "lower_mark_eV": -3.7, "upper_mark_eV": -0.1}, "F 2p": {"electrons_per_atom": 5.4, "centre_eV": -6.04, "lower_mark_eV": -8.7, "upper_mark_eV": -4.3}}, "shares_within_0.3_eV_of_the_valence_band_top_percent": {"S 3p": 83, "P 3p": 8, "F 2p": 6, "the rest": 3}, "shares_within_0.3_eV_of_the_conduction_band_bottom_percent": {"S 3p": 13, "F 2p": 10, "P 3p": 2, "the rest": 75}, "shares_of_the_highest_filled_state_percent": {"S 3p": 85, "P 3p": 7, "F 2p": 5, "the rest": 3}, "shares_of_the_lowest_empty_state_percent": {"S 3p": 12, "F 2p": 10, "P 3p": 1, "the rest": 77}}, "ground_state": {"method": "r²SCAN+rVV10", "program": "our DFT code", "energy_above_hull_meV_per_atom": 6, "magnetic_order": "none"}, "notes_on_the_results": {"notes": ["The rest of the states lies in shells that aren't named, such as most elements' outer s, or in no orbital, as between the atoms. At the conduction-band bottom it is so large that the named shells are a poor description.", "The remaining notes are on the crystal's structure and ground state.", "The crystal's relaxation moved far from the starting structure.", "The crystal lies 6 meV per atom above another structure of this formula, one built by analogy with a form of PHSF₂, in space group P2_1/c too but with its atoms arranged differently."]}, "run_times": {"this_property": ["Our DFT code, r²SCAN+rVV10 single point with density of states (20 atoms, 80 k-points, 640-point k-mesh for the density of states): 90 s on 16 vCPUs (Intel Xeon)."]}}